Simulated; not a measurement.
{"formula": "Mg3Sb2", "space_group": "P-3m1", "property": "the gap in a hybrid made for molecules, with unscreened exchange at long range", "method": {"name": "a long-range corrected hybrid, starting from the crystal as relaxed in r²SCAN+rVV10", "program": "dft", "settings": {"hybrid": "CAM-B3LYP"}, "run_in": "CAM-B3LYP", "as_run": ["The DFT code calculated the crystal as relaxed in r²SCAN+rVV10, with no atom moved, in CAM-B3LYP, which has 19% exact exchange at short range and 65% at long range, with parameters fitted to molecules."], "in_general": "CAM-B3LYP (Yanai et al., 2004) and LC-ωPBE (Vydrov and Scuseria, 2006) lack a crystal's screening. Spin–orbit coupling and zero-point motion are left out. Allowing for those, in our tests CAM-B3LYP's gaps were 1 to 3 eV too wide in semiconductors and main-group oxides, and LC-ωPBE's 4 to 5, reaching 5 and 7 with partly filled d shells. CAM-B3LYP was within about 1 eV in alkali halides and alkaline-earth fluorides. The DFT code gives the levels and the moments. Our own scripts find the band edges, taking levels between the k-mesh's points from a like hybrid of shorter range."}, "notes": ["The DFT code calculated the crystal as relaxed in r²SCAN+rVV10, with no atom moved, in CAM-B3LYP, which has 19% exact exchange at short range and 65% at long range, with parameters fitted to molecules."], "values": {"band_gap_by_CAM-B3LYP_in_eV": 2.86}, "structure": {"cell": {"a": 4.554, "c": 7.216}, "sites": [["Mg", "1a", 0, 0, 0], ["Mg", "2d", "1/3", "2/3", 0.3666], ["Sb", "2d", "1/3", "2/3", 0.7721]], "relaxed_in": "r²SCAN+rVV10", "starting_structure": "a measured one from the Crystallography Open Database"}, "notes_on_the_results": {"notes": ["Band gap (CAM-B3LYP): 2.86 eV, indirect, from Γ to a point near k = (0.44, 0, 0.33). The least direct gap is 4.19 eV, at Γ. r²SCAN+rVV10's own gap is 0.56 eV, from Γ to K, and its least direct gap is 1.76 eV. Here k is in the reciprocal axes of the conventional cell."]}, "run_times": {"this_calculation": ["CAM-B3LYP single point (5 atoms, 144 k-points): 19 s on 16 vCPUs (AMD EPYC).", "The DFT code, double-range-separated hybrid single point with band energies (5 atoms, 144 k-points, bands at 2 k-points): 29 s on 16 vCPUs (AMD EPYC).", "Together these used 13 vCPU-minutes."]}}